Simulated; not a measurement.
{"material": "amorphous Sb₅₀As₁₇Se₂₄S₉", "nominal_atomic_percent": {"As": 17.0, "S": 9.0, "Sb": 50.0, "Se": 24.0}, "how_its_cells_were_made": "A learned potential (a NEP) cooled 6 melts of about 100 atoms (starting temperature 1200 K) at 0.7 K/ps, under 0.3 GPa, and another, PET-MAD, annealed them. VASP, in r²SCAN+rVV10 without spin, then relaxed each glass's atoms and volume at 0 K. The melts were cooled under a load, which was chosen to bring six trial glasses near their measured densities. So fast a quench leaves more disorder than a real glass has, and the composition may really crystallise or unmix.", "cell": "Number 1 of 6. One cell's values scatter about the glass's.", "atoms_in_the_cell": {"As": 17, "S": 9, "Sb": 49, "Se": 24}, "structure": {"method": "A learned potential's quench, last relaxed in r²SCAN+rVV10 by our DFT code.", "cubic_cell_side_angstrom": 14.313, "positions_angstrom": {"As": [[11.26, 6.61, 11.44], [12.8, 13.13, 1.37], [0.99, 2.67, 0.37], [1.63, 0.6, 1.6], [11.09, 9.82, 1.0], [9.19, 3.23, 12.17], [2.2, 10.7, 10.52], [3.72, 11.06, 7.06], [2.17, 9.38, 6.1], [10.68, 11.16, 13.29], [10.57, 5.78, 13.64], [2.16, 9.62, 3.62], [7.56, 6.6, 11.8], [13.85, 0.55, 2.88], [7.92, 5.81, 6.58], [7.8, 2.84, 8.53], [2.59, 11.94, 3.02]], "S": [[1.7, 6.3, 1.39], [8.42, 11.7, 10.14], [11.6, 2.11, 8.91], [8.62, 14.08, 6.82], [4.87, 6.76, 13.66], [6.95, 10.0, 13.0], [7.62, 13.52, 13.2], [5.71, 9.8, 2.35], [0.11, 6.06, 12.44]], "Sb": [[9.15, 9.17, 12.16], [13.56, 8.95, 0.52], [5.98, 1.39, 7.16], [7.92, 7.06, 4.27], [9.27, 5.17, 10.31], [4.46, 12.49, 4.89], [13.81, 9.24, 3.38], [6.01, 8.98, 5.5], [9.44, 7.47, 8.02], [9.3, 7.85, 0.39], [12.95, 7.4, 6.24], [7.95, 13.87, 4.5], [3.55, 1.9, 3.09], [3.23, 13.9, 12.69], [12.3, 11.67, 3.6], [0.87, 1.25, 12.45], [5.84, 4.58, 9.18], [3.9, 7.32, 6.51], [12.99, 9.39, 11.32], [13.2, 4.96, 10.63], [13.72, 3.71, 6.15], [3.67, 7.94, 1.83], [2.47, 4.97, 12.42], [10.71, 3.89, 3.35], [8.74, 12.04, 0.55], [10.03, 11.42, 6.49], [4.49, 11.41, 1.09], [13.53, 0.59, 8.47], [12.59, 2.73, 0.77], [9.5, 3.77, 6.04], [0.8, 8.59, 9.5], [13.51, 9.97, 7.56], [6.43, 4.78, 13.39], [0.63, 11.51, 0.14], [10.4, 0.06, 9.66], [7.47, 11.43, 7.85], [11.8, 2.67, 12.25], [1.8, 12.34, 8.49], [0.07, 11.93, 11.63], [12.86, 5.7, 0.7], [1.16, 6.07, 3.79], [10.37, 0.14, 1.04], [5.31, 1.32, 13.95], [3.21, 0.28, 9.79], [0.05, 13.15, 4.93], [6.65, 4.63, 3.1], [6.46, 12.0, 11.62], [5.13, 7.87, 11.46], [8.0, 1.34, 10.66]], "Se": [[3.3, 6.36, 10.32], [11.63, 6.29, 3.02], [8.73, 4.04, 1.67], [0.98, 2.22, 7.53], [3.3, 0.41, 5.42], [11.5, 10.08, 9.31], [5.32, 0.21, 2.07], [0.63, 3.55, 3.8], [12.43, 0.05, 6.22], [10.27, 8.79, 5.9], [4.0, 3.32, 0.57], [11.56, 0.1, 12.03], [10.26, 0.48, 3.61], [5.5, 13.79, 9.01], [4.17, 3.23, 7.77], [1.58, 3.14, 10.79], [5.19, 3.41, 11.51], [2.89, 9.62, 14.14], [3.75, 6.04, 4.28], [7.32, 2.83, 4.85], [8.54, 11.31, 4.36], [11.63, 5.86, 7.89], [6.84, 8.82, 8.05], [0.75, 5.79, 6.98]]}}, "density": {"method": "The volume that VASP's r²SCAN+rVV10 gave after the learned potential's quench.", "known_error": "It was about 4% under the measured density in 32 chalcogenide glasses and films.", "g_per_cm3": 5.34}, "thermal_conductivity": {"method": "Calculated by the harmonic theory of Allen and Feldman, in r²SCAN+rVV10 without spin, by our plane-wave PAW DFT code. That relaxed the cell's atoms again at its volume, to 0.003 eV/Å, and found its force constants by perturbation theory, at 300 eV and Γ. They were interpolated to 4×4×4 wavevectors, with the long-ranged forces of the Born charges. A mode's diffusivity sums its couplings to the others by the heat flux, and we gave that sum's delta function a Gaussian's standard deviation of 0.36 meV, which is four spacings of the lower half of the modes. The modes have Bose–Einstein statistics, and the structure is frozen at every temperature. Anharmonicity, the long free paths of sound waves, any electrons' heat and a film's interfaces are left out.", "known_error": "It usually reads low, and it failed its check on changes. For about 35 chalcogenide glasses and films at room temperature, it gave a median of about 0.75 of the measured value, and 0.6 to 1.15 for eight in ten. Most bulk selenides read about 0.7, as did Ge₂Sb₂Te₅, the best-measured film, while one laboratory's films and two Te-rich glasses mostly read high. It followed the changes among bulk Ge–Ga–Se glasses, but among like tellurides it did worse than assuming none. Other temperatures are unchecked, and many such glasses soften or crystallise below 600 K.", "cautions": ["Some of these results are doubtful; see the notes after them."], "at_300_k_w_per_m_k": 0.15, "along_x_y_and_z_at_300_k_w_per_m_k": [0.151, 0.152, 0.149], "by_temperature_w_per_m_k": {"100 K": 0.138, "150 K": 0.145, "200 K": 0.148, "250 K": 0.15, "300 K": 0.15, "400 K": 0.151, "500 K": 0.152, "600 K": 0.152}, "notes_on_the_results": {"cautions": ["In this cell, some interpolated modes away from Γ are imaginary, and are left out."]}}, "dielectric_response": {"method": "Perturbation theory in r²SCAN+rVV10 by our DFT code, on one shifted k-point, with the ions' part from the harmonic modes at Γ. One soft mode can dominate that part in a cell.", "known_error": "These weren't checked against measurements, and defect levels in a quenched cell's gap can inflate them. In 99 chalcogenide cells the electronic constant was a median 6% above that of a method in VASP, and the static one 9%. In this cell, the program warned that the k-points may be too few for this response.", "electronic_dielectric_constant": 15.9, "static_dielectric_constant": 28.9, "mean_born_charges_e": {"As": -0.68, "S": -2.54, "Sb": 1.88, "Se": -2.41}}, "run_times": ["r²SCAN+rVV10 relaxation, perturbation theory with a field and Allen–Feldman sums in our DFT code (99 atoms): 1,044 s on 16 vCPUs (AMD EPYC)."]}